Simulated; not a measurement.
{"formula": "MgCdTeSe", "space_group": "Cc", "property": "Bader charges", "method": {"name": "r²SCAN+rVV10, with Bader's analysis of the density", "program": "our DFT code", "known_error": "In our tests on over 100 crystals, our DFT code's and VASP's mean charges of an element differed by 0.01 e in the median, and by about 0.3 e at most, in perchlorates, where our DFT code's match a calculation with all the electrons."}, "notes": ["A Bader charge is not an oxidation state: in a salt it's usually smaller, and in an alloy it also counts how the atoms share the space.", "Our own script averages the atoms' charges, and gives any maximum of the density on a bond between two like atoms of a non-metal or metalloid to those atoms.", "The values leave out spin–orbit coupling.", "The remaining notes are on the crystal's structure and ground state.", "The gap in r²SCAN+rVV10 is typically 20 to 30% too narrow, by our tests.", "With spin–orbit coupling a gap in r²SCAN+rVV10 is usually too narrow, so it needn't be nearer the real one than the gap without."], "structure": {"cell": {"a": 8.828, "b": 8.826, "c": 7.632, "beta": 125.17}, "sites": [["Mg", "4a", 0, 0.1096, 0], ["Cd", "4a", 0.0245, 0.3659, 0.4991], ["Te", "4a", 0.3841, 0.1302, 0.2493], ["Se", "4a", 0.3933, 0.3793, 0.7497]], "relaxed_in": "r²SCAN+rVV10", "starting_structure": "a calculated one from the Open Quantum Materials Database"}, "values": {"mean_charges_e": {"Mg": 1.63, "Cd": 0.72, "Te": -1.1, "Se": -1.25}, "mean_basin_volumes_Å3": {"Mg": 7.2, "Cd": 23.2, "Te": 49.9, "Se": 41.2}}, "ground_state": {"method": "r²SCAN+rVV10", "program": "our DFT code", "energy_above_hull_meV_per_atom": 74, "magnetic_order": "none"}, "run_times": {"this_property": ["Our DFT code, r²SCAN+rVV10 single point with Bader charges (8 atoms, 147 k-points): 66 s on 4 vCPUs (Intel Xeon)."]}}